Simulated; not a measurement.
{"formula": "CsPbI2Br", "space_group": "Pnma", "property": "relaxed structure and ground state", "method": {"name": "LAK", "program": "VASP 6.6.1", "in_general": "The crystal is relaxed with density functional theory in VASP, a plane-wave PAW code, using LAK, a meta-GGA functional, with spin. DFT starts from a learned potential's guess (PET-MAD or PET-OMat) where that lies near the starting structure, and from the starting structure too where the guess goes far. A few collinear magnetic orders are tried wherever a moment survives, and the relaxation keeps the starting symmetry unless such an order lowers it. All this is at 0 K, for perfectly ordered crystals, without zero-point energy, spin–orbit coupling, a Hubbard U or long-range dispersion forces. VASP gives the energies, forces and stresses, and our own optimiser moves the atoms and the cell, with the stress corrected for the finite cutoff.", "caveats": ["Spin–orbit coupling, which is left out, may narrow this gap. In our tests on 186 insulators with lead, pooled over methods from PBE and r²SCAN to hybrids and G₀W₀, it took 0.3 eV off the gap in the median, and up to 1.4.", "The real perovskite has I and Br mixed. This is an ordered model of it."]}, "structure": {"cell": {"a": 9.221, "b": 11.809, "c": 8.663}, "sites": [["Cs", "4c", 0.0866, 0.25, 0.5029], ["Pb", "4a", 0, 0, 0], ["I", "8d", 0.1984, 0.5518, 0.6918], ["Br", "4c", 0.4751, 0.25, 0.5948]], "relaxed_in": "LAK", "starting_structure": "a guess, made by putting Br on a third of the I sites of the black orthorhombic CsPbI3 from the Crystallography Open Database", "before_relaxation": {"space_group": "Pnma", "cell": {"a": 8.708, "b": 12.264, "c": 8.427}, "sites": [["Cs", "4c", 0.0616, 0.25, 0.4799], ["Pb", "4a", 0, 0, 0], ["I", "8d", 0.1987, 0.5327, 0.6955], ["Br", "4c", 0.497, 0.25, 0.5646]]}}, "values": {"volume_Å3_per_atom": 47.17, "density_g_per_cm3": 4.74, "formation_energy_eV_per_atom": -1.296, "band_gap_eV": 2.49, "least_direct_gap_eV": 2.49, "magnetic_order": "none"}, "notes_on_the_results": {"notes": ["Relaxed CsPbI₂Br: space group Pnma, 20 atoms in the primitive cell, 47.17 Å³ per atom, 4.74 g/cm³", "Neighbours: Cs has 2 Br at 3.63 and 3.67 Å and 6 I (2 at 3.90, 2 at 4.05 and 2 at 4.08 Å). Pb has 2 Br at 3.07 Å and 4 I (2 at 3.29 and 2 at 3.30 Å) [PbBr₂I₄ octahedron]. I has 2 Pb at 3.29 and 3.30 Å (147° apart) and 3 Cs (1 at 3.90, 1 at 4.05 and 1 at 4.08 Å). Br has 2 Pb at 3.07 Å (148° apart) and 2 Cs at 3.63 and 3.67 Å.", "DFT ends in this structure both from the starting structure and from a learned potential's guess.", "Formation energy: −1.296 eV per atom, from bcc Cs (space group Im-3m), fcc Pb (space group Fm-3m), solid I₂ (space group Cmce) and solid Br₂ (space group Cmce).", "Magnetism: no moments survive from a start with parallel spins.", "Band gap (LAK): 2.49 eV, direct, at Γ. Spin–orbit coupling, which is left out, may narrow this gap. In our tests on 186 insulators with lead, pooled over methods from PBE and r²SCAN to hybrids and G₀W₀, it took 0.3 eV off the gap in the median, and up to 1.4."]}, "run_times": {"this_calculation": ["The learned potential PET-MAD, first guess at the structure, which DFT may not use (20 atoms): 11 s on 4 vCPUs (AMD EPYC).", "VASP, LAK single point, 2 runs (20 atoms, 8 k-points, spin-polarised, light settings): 10 to 13 min each on 4 vCPUs (AMD EPYC).", "The learned potential PET-OMat, finite-difference Hessian to precondition DFT's relaxation, 3 runs (20 atoms): 9 to 11 s each on 4 vCPUs (AMD EPYC), summing to 29 s.", "VASP, LAK relaxation, 3 runs (20 atoms): from 13 min (8 k-points, 5 steps) to 19 min (4 k-points, 9 steps) on 16 vCPUs, summing to 47 min.", "VASP, LAK single point with band energies (20 atoms, 18 k-points, bands at 51 k-points): 30 min on 16 vCPUs (Intel Xeon).", "Together these used 22 vCPU-hours."]}}